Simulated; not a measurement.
{"formula": "Cs2NaInF6", "space_group": "Fm-3m", "property": "orbital make-up of the electronic states", "method": {"name": "r²SCAN, with Löwdin's projections of the states", "program": "our DFT code", "known_error": "In our tests on 61 crystals, our DFT code and VASP agreed within 0.05 eV on a centre and 1 point on a share nine times in ten, but another choice of orbitals often changes a share by 10 to 60% of itself, and typically moves a centre by 0.1 eV, or by 0.3 for an early metal's d and 0.7 for a metal's p."}, "notes": ["Our DFT code projects the states on free atoms' orbitals, made orthogonal by Löwdin's method, and our own script averages over energy, so counts and shares are approximate.", "A shell's centre is the mean energy of the middle 80% of its filled states, over all its element's atoms, and its marks are the means around their 10% and 90% points. Its count includes its share of the bonds, so a formally empty shell has one too.", "What a shell has below the lowest energy that is counted, as in the 2s bands of N, O and F, is left out, so its count can be short.", "Energies are from the valence-band top, and states are counted down to −12 eV, or −17 for Cs 5p and In 5s. A shell may have gaps between its marks, so its centre is a mean and needn't be a level. Weight in a distant band can pull a mark far out, and the centre too.", "The shares of the highest filled and the lowest empty state are means over any states that are degenerate with them. Those within 0.3 eV can differ, since a flatter band nearby can outweigh that state.", "The empty d shell of Cs isn't projected on, so the other atoms' shares take in part of that weight.", "These states are calculated without spin–orbit coupling, which would split Cs 5p and In 5p.", "The remaining notes are on the crystal's structure and ground state.", "The gap of a halide in r²SCAN is typically 25 to 35% too narrow, by our tests."], "caution": "Some of these results are doubtful; see the notes after them.", "structure": {"cell": {"a": 8.885}, "sites": [["Cs", "8c", 0.25, 0.25, 0.25], ["Na", "4a", 0, 0, 0], ["In", "4b", 0.5, 0.5, 0.5], ["F", "24e", 0.2644, 0, 0]], "relaxed_in": "r²SCAN", "starting_structure": "a measured one from the Crystallography Open Database"}, "values": {"filled_shells": {"Cs 5p": {"electrons_per_atom": 5.9, "centre_eV": -3.97, "lower_mark_eV": -4.2, "upper_mark_eV": -2.4}, "In 5s": {"electrons_per_atom": 0.4, "centre_eV": -3.41, "lower_mark_eV": -3.7, "upper_mark_eV": -3.3}, "In 5p": {"electrons_per_atom": 0.6, "centre_eV": -2.23, "lower_mark_eV": -4.2, "upper_mark_eV": -1.3}, "F 2p": {"electrons_per_atom": 5.7, "centre_eV": -0.65, "lower_mark_eV": -2.4, "upper_mark_eV": -0.1}}, "shares_within_0.3_eV_of_the_valence_band_top_percent": {"F 2p": 95, "the rest": 5}, "shares_within_0.3_eV_of_the_conduction_band_bottom_percent": {"In 5s": 29, "F 2p": 12, "the rest": 59}, "shares_of_the_highest_filled_state_percent": {"F 2p": 95, "the rest": 5}, "shares_of_the_lowest_empty_state_percent": {"In 5s": 27, "F 2p": 10, "the rest": 64}}, "ground_state": {"method": "r²SCAN", "program": "our DFT code", "energy_above_hull_meV_per_atom": 0, "magnetic_order": "none"}, "notes_on_the_results": {"notes": ["The highest energy at which Cs 5p holds most of the states is −3.57 eV, with no empty range between that and the next filled states.", "The rest of the states lies in shells that aren't named, such as most elements' outer s, or in no orbital, as between the atoms. At the conduction-band bottom it is so large that the named shells are a poor description. Most metals' empty p shells aren't projected on, so their neighbours' counts and shares take in part of that weight."]}, "run_times": {"this_property": ["Our DFT code, r²SCAN single point with density of states (10 atoms, 5×5×5 k-mesh, 11×11×11 k-mesh for the density of states): 6 s on 16 vCPUs (AMD EPYC)."]}}